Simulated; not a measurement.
{"formula": "Ba6Pt2PI3", "space_group": "C2/m", "property": "magnetic ground state among collinear orders", "method": {"name": "r²SCAN+rVV10", "program": "dft", "known_error": "On metals with no moment on V to Ni or in an f shell in our tests, it told rightly whether a magnet has a net moment or is an antiferromagnet in 4 of 7, gave moments to 7 of 18 that have no magnetic order, and made weak magnets' moments several times too large. Its competing phases and elements may have used any of our builds. Put on one zero, their energies agreed within 0.13 meV per atom in nine of ten, but about one magnetic run in fifty ended in another state."}, "notes": ["The values with spin–orbit coupling rest on a further run, with no atom moved and the spins started along c. All the others leave it out.", "The polarisation is averaged over about 0.1 eV.", "This is the lowest state found from seven collinear starts."], "caution": "Some of these results are doubtful; see the notes after them.", "structure": {"cell": {"a": 7.996, "b": 13.859, "c": 8.796, "beta": 107.76}, "sites": [["Ba", "4i", 0.268, 0, 0.7989], ["Ba", "8j", 0.2344, 0.1676, 0.2016], ["Pt", "4g", 0, 0.333, 0], ["P", "2a", 0, 0, 0], ["I", "2d", 0, 0.5, 0.5], ["I", "4h", 0, 0.1647, 0.5]], "relaxed_in": "r²SCAN+rVV10", "starting_structure": "a calculated one from the Alexandria database"}, "values": {"magnetic_order": "ferromagnetic", "kind_of_order_is_decided_in_this_method": false, "net_moment_μB_per_formula_unit": 0.81, "magnetisation_T": 0.02, "spin_polarisation_at_fermi_level_percent": 5, "with_spin_orbit": {"net_spin_moment_μB_per_formula_unit": 0.0}, "without_it_on_the_same_k_points": {"net_spin_moment_μB_per_formula_unit": 0.7}}, "ground_state": {"method": "r²SCAN+rVV10", "program": "dft", "energy_above_hull_meV_per_atom": 33}, "notes_on_the_results": {"notes": ["Its moments are too faint for the states to be ranked, so the kind of order isn't decided.", "The moment lies between the atoms. DFT often gives a metal weak moments that the real one lacks, so this one's may not be real.", "It isn't a half-metal: the minority spin has a gap of 1.73 eV, but the Fermi level lies 0.21 eV above it.", "Its states at the Fermi level have no value with spin–orbit coupling, since the ground state and the further runs with it and without it don't all have the same net moment, which may or may not be the coupling's doing.", "The moments vanish in a run with spin–orbit coupling, so the magnetic order that is given may exist only without it."]}}